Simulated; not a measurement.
{"formula": "NaLa(SO4)2·H2O", "space_group": "P3_121", "property": "infrared spectrum", "method": {"name": "r²SCAN, from the harmonic vibrations at Γ and the Born charges", "program": "dft", "known_error": "In our tests of r²SCAN on 200 measured infrared and Raman lines of 41 crystals, half of the frequencies were within 1.6% and nine in ten within 7%, soft ones worst, but no intensity was compared with a measurement."}, "notes": ["By symmetry, the optical modes are 21A1, seen in Raman spectra alone; 23A2, seen in infrared spectra alone; and 44E, seen in both Raman and infrared spectra.", "Only a few kinds of bond are examined in naming a mode's motion, so it may also stretch others.", "The lines are at their harmonic, transverse frequencies, and a negative one is imaginary. Stability away from Γ wasn't calculated. Intensities are areas, averaged over directions and for a mole of the formula as it's written. A relative one has the largest as 100, and is null where symmetry forbids the line. Brackets give the direction of the field that is absorbed. Only the main shares of the kinetic energy are given.", "Harmonic stretches of bonds to H lie several per cent above the real ones.", "The remaining notes are on the crystal's structure and ground state.", "The gap in r²SCAN is typically 20 to 30% too narrow, by our tests."], "caution": "Some of these results are doubtful; see the notes after them.", "values": {"infrared_active_lines": 67, "strongest_line_cm-1": null, "as_calculated_for_the_unstable_structure": {"strongest_line_cm-1": 1091, "its_intensity_km_per_mol": 2569, "total_intensity_km_per_mol": 9177, "highest_polar_longitudinal_frequency_cm-1": 3783, "lines": [{"frequency_cm-1": -148, "symmetry": "A2 (∥ c)", "relative_intensity": 2, "raman_active": false, "kinetic_energy": "O 50%, H 46%"}, {"frequency_cm-1": -122, "symmetry": "E (⊥ c)", "relative_intensity": 0, "raman_active": true, "kinetic_energy": "O 55%, H 41%"}, {"frequency_cm-1": 45, "symmetry": "A2 (∥ c)", "relative_intensity": 0, "raman_active": false, "kinetic_energy": "O 52%, La 31%"}, {"frequency_cm-1": 46, "symmetry": "E (⊥ c)", "relative_intensity": 0, "raman_active": true, "kinetic_energy": "O 52%, La 38%"}, {"frequency_cm-1": 63, "symmetry": "A1", "relative_intensity": null, "raman_active": true, "kinetic_energy": "La 57%, O 30%"}, {"frequency_cm-1": 67, "symmetry": "E (⊥ c)", "relative_intensity": 0, "raman_active": true, "kinetic_energy": "O 63%, La 24%"}, {"frequency_cm-1": 73, "symmetry": "A2 (∥ c)", "relative_intensity": 0, "raman_active": false, "kinetic_energy": "O 76%, La 15%"}, {"frequency_cm-1": 90, "symmetry": "A1", "relative_intensity": null, "raman_active": true, "kinetic_energy": "O 58%, S 27%", "motion": "shifts SO₄ groups"}, {"frequency_cm-1": 92, "symmetry": "E (⊥ c)", "relative_intensity": 0, "raman_active": true, "kinetic_energy": "O 74%"}, {"frequency_cm-1": 101, "symmetry": "A2 (∥ c)", "relative_intensity": 1, "raman_active": false, "kinetic_energy": "O 55%, Na 31%"}, {"frequency_cm-1": 107, "symmetry": "E (⊥ c)", "relative_intensity": 0, "raman_active": true, "kinetic_energy": "O 71%"}, {"frequency_cm-1": 114, "symmetry": "E (⊥ c)", "relative_intensity": 0, "raman_active": true, "kinetic_energy": "O 50%, Na 22%"}, {"frequency_cm-1": 119, "symmetry": "A2 (∥ c)", "relative_intensity": 0, "raman_active": false, "kinetic_energy": "O 91%", "motion": "turns SO₄ groups"}, {"frequency_cm-1": 119, "symmetry": "E (⊥ c)", "relative_intensity": 0, "raman_active": true, "kinetic_energy": "O 40%, Na 28%, La 23%"}, {"frequency_cm-1": 122, "symmetry": "A1", "relative_intensity": null, "raman_active": true, "kinetic_energy": "Na 58%, O 27%"}, {"frequency_cm-1": 125, "symmetry": "E (⊥ c)", "relative_intensity": 0, "raman_active": true, "kinetic_energy": "O 49%, Na 44%"}, {"frequency_cm-1": 135, "symmetry": "E (⊥ c)", "relative_intensity": 0, "raman_active": true, "kinetic_energy": "O 38%, Na 28%, La 24%"}, {"frequency_cm-1": 137, "symmetry": "A1", "relative_intensity": null, "raman_active": true, "kinetic_energy": "O 78%, S 20%", "motion": "shifts SO₄ groups"}, {"frequency_cm-1": 142, "symmetry": "A1", "relative_intensity": null, "raman_active": true, "kinetic_energy": "O 89%", "motion": "turns SO₄ groups"}, {"frequency_cm-1": 143, "symmetry": "E (⊥ c)", "relative_intensity": 1, "raman_active": true, "kinetic_energy": "O 77%"}, {"frequency_cm-1": 146, "symmetry": "A2 (∥ c)", "relative_intensity": 0, "raman_active": false, "kinetic_energy": "Na 54%, O 36%"}, {"frequency_cm-1": 152, "symmetry": "E (⊥ c)", "relative_intensity": 2, "raman_active": true, "kinetic_energy": "O 55%, Na 26%"}, {"frequency_cm-1": 158, "symmetry": "E (⊥ c)", "relative_intensity": 9, "raman_active": true, "kinetic_energy": "Na 56%, O 36%"}, {"frequency_cm-1": 158, "symmetry": "A2 (∥ c)", "relative_intensity": 0, "raman_active": false, "kinetic_energy": "Na 60%, O 19%"}, {"frequency_cm-1": 161, "symmetry": "A1", "relative_intensity": null, "raman_active": true, "kinetic_energy": "O 45%, Na 26%, S 16%"}, {"frequency_cm-1": 169, "symmetry": "E (⊥ c)", "relative_intensity": 0, "raman_active": true, "kinetic_energy": "O 58%, Na 23%"}, {"frequency_cm-1": 175, "symmetry": "A2 (∥ c)", "relative_intensity": 4, "raman_active": false, "kinetic_energy": "O 43%, La 39%"}, {"frequency_cm-1": 177, "symmetry": "E (⊥ c)", "relative_intensity": 5, "raman_active": true, "kinetic_energy": "O 61%, S 18%, La 16%", "motion": "shifts SO₄ groups"}, {"frequency_cm-1": 181, "symmetry": "A1", "relative_intensity": null, "raman_active": true, "kinetic_energy": "O 88%", "motion": "turns SO₄ groups"}, {"frequency_cm-1": 187, "symmetry": "A2 (∥ c)", "relative_intensity": 12, "raman_active": false, "kinetic_energy": "O 44%, La 23%, Na 22%"}, {"frequency_cm-1": 190, "symmetry": "E (⊥ c)", "relative_intensity": 5, "raman_active": true, "kinetic_energy": "O 68%"}, {"frequency_cm-1": 192, "symmetry": "E (⊥ c)", "relative_intensity": 0, "raman_active": true, "kinetic_energy": "O 50%, Na 20%, S 17%"}, {"frequency_cm-1": 196, "symmetry": "A2 (∥ c)", "relative_intensity": 1, "raman_active": false, "kinetic_energy": "O 54%, La 20%"}, {"frequency_cm-1": 202, "symmetry": "E (⊥ c)", "relative_intensity": 3, "raman_active": true, "kinetic_energy": "O 80%", "motion": "turns SO₄ groups"}, {"frequency_cm-1": 202, "symmetry": "A1", "relative_intensity": null, "raman_active": true, "kinetic_energy": "O 87%", "motion": "turns SO₄ groups"}, {"frequency_cm-1": 213, "symmetry": "E (⊥ c)", "relative_intensity": 0, "raman_active": true, "kinetic_energy": "O 89%", "motion": "turns SO₄ groups"}, {"frequency_cm-1": 214, "symmetry": "A2 (∥ c)", "relative_intensity": 0, "raman_active": false, "kinetic_energy": "O 83%"}, {"frequency_cm-1": 222, "symmetry": "E (⊥ c)", "relative_intensity": 0, "raman_active": true, "kinetic_energy": "O 41%, La 33%, S 18%"}, {"frequency_cm-1": 299, "symmetry": "E (⊥ c)", "relative_intensity": 0, "raman_active": true, "kinetic_energy": "O 78%", "motion": "shifts H₂O groups"}, {"frequency_cm-1": 303, "symmetry": "A1", "relative_intensity": null, "raman_active": true, "kinetic_energy": "O 79%", "motion": "shifts H₂O groups"}, {"frequency_cm-1": 314, "symmetry": "A2 (∥ c)", "relative_intensity": 0, "raman_active": false, "kinetic_energy": "O 52%, H 46%", "motion": "turns H₂O groups"}, {"frequency_cm-1": 320, "symmetry": "E (⊥ c)", "relative_intensity": 0, "raman_active": true, "kinetic_energy": "H 68%, O 29%", "motion": "turns H₂O groups"}, {"frequency_cm-1": 353, "symmetry": "E (⊥ c)", "relative_intensity": 0, "raman_active": true, "kinetic_energy": "H 68%, O 30%", "motion": "turns H₂O groups"}, {"frequency_cm-1": 378, "symmetry": "A1", "relative_intensity": null, "raman_active": true, "kinetic_energy": "H 88%", "motion": "turns H₂O groups"}, {"frequency_cm-1": 411, "symmetry": "A2 (∥ c)", "relative_intensity": 0, "raman_active": false, "kinetic_energy": "O 79%, H 20%", "motion": "bends SO₄ groups"}, {"frequency_cm-1": 418, "symmetry": "E (⊥ c)", "relative_intensity": 0, "raman_active": true, "kinetic_energy": "O 92%", "motion": "bends SO₄ groups"}, {"frequency_cm-1": 430, "symmetry": "E (⊥ c)", "relative_intensity": 0, "raman_active": true, "kinetic_energy": "O 95%", "motion": "bends SO₄ groups"}, {"frequency_cm-1": 437, "symmetry": "A1", "relative_intensity": null, "raman_active": true, "kinetic_energy": "O 99%", "motion": "bends SO₄ groups"}, {"frequency_cm-1": 443, "symmetry": "A2 (∥ c)", "relative_intensity": 3, "raman_active": false, "kinetic_energy": "H 74%, O 26%", "motion": "turns H₂O groups"}, {"frequency_cm-1": 467, "symmetry": "E (⊥ c)", "relative_intensity": 3, "raman_active": true, "kinetic_energy": "O 65%, H 34%", "motion": "bends SO₄ groups"}, {"frequency_cm-1": 474, "symmetry": "A1", "relative_intensity": null, "raman_active": true, "kinetic_energy": "O 100%", "motion": "bends SO₄ groups"}, {"frequency_cm-1": 484, "symmetry": "A2 (∥ c)", "relative_intensity": 2, "raman_active": false, "kinetic_energy": "O 98%", "motion": "bends SO₄ groups"}, {"frequency_cm-1": 487, "symmetry": "E (⊥ c)", "relative_intensity": 3, "raman_active": true, "kinetic_energy": "O 59%, H 38%", "motion": "bends SO₄ groups"}, {"frequency_cm-1": 498, "symmetry": "E (⊥ c)", "relative_intensity": 0, "raman_active": true, "kinetic_energy": "O 87%", "motion": "bends SO₄ groups"}, {"frequency_cm-1": 583, "symmetry": "A1", "relative_intensity": null, "raman_active": true, "kinetic_energy": "O 74%, S 25%", "motion": "bends SO₄ groups"}, {"frequency_cm-1": 584, "symmetry": "E (⊥ c)", "relative_intensity": 7, "raman_active": true, "kinetic_energy": "O 75%, S 24%", "motion": "bends SO₄ groups"}, {"frequency_cm-1": 596, "symmetry": "E (⊥ c)", "relative_intensity": 0, "raman_active": true, "kinetic_energy": "O 79%, S 21%", "motion": "bends SO₄ groups"}, {"frequency_cm-1": 597, "symmetry": "A1", "relative_intensity": null, "raman_active": true, "kinetic_energy": "O 79%, S 21%", "motion": "bends SO₄ groups"}, {"frequency_cm-1": 605, "symmetry": "E (⊥ c)", "relative_intensity": 1, "raman_active": true, "kinetic_energy": "O 78%, S 22%", "motion": "bends SO₄ groups"}, {"frequency_cm-1": 605, "symmetry": "A2 (∥ c)", "relative_intensity": 0, "raman_active": false, "kinetic_energy": "O 78%, S 21%", "motion": "bends SO₄ groups"}, {"frequency_cm-1": 610, "symmetry": "A2 (∥ c)", "relative_intensity": 0, "raman_active": false, "kinetic_energy": "O 80%, S 19%", "motion": "bends SO₄ groups"}, {"frequency_cm-1": 612, "symmetry": "E (⊥ c)", "relative_intensity": 0, "raman_active": true, "kinetic_energy": "O 79%, S 20%", "motion": "bends SO₄ groups"}, {"frequency_cm-1": 640, "symmetry": "A2 (∥ c)", "relative_intensity": 11, "raman_active": false, "kinetic_energy": "O 74%, S 25%", "motion": "bends SO₄ groups"}, {"frequency_cm-1": 649, "symmetry": "E (⊥ c)", "relative_intensity": 0, "raman_active": true, "kinetic_energy": "O 75%, S 23%", "motion": "bends SO₄ groups"}, {"frequency_cm-1": 657, "symmetry": "A1", "relative_intensity": null, "raman_active": true, "kinetic_energy": "O 77%, S 23%", "motion": "bends SO₄ groups"}, {"frequency_cm-1": 659, "symmetry": "E (⊥ c)", "relative_intensity": 0, "raman_active": true, "kinetic_energy": "O 81%, S 18%", "motion": "bends SO₄ groups"}, {"frequency_cm-1": 997, "symmetry": "E (⊥ c)", "relative_intensity": 0, "raman_active": true, "kinetic_energy": "O 100%", "motion": "stretches S–O symmetrically"}, {"frequency_cm-1": 998, "symmetry": "A2 (∥ c)", "relative_intensity": 0, "raman_active": false, "kinetic_energy": "O 99%", "motion": "stretches S–O symmetrically"}, {"frequency_cm-1": 999, "symmetry": "E (⊥ c)", "relative_intensity": 0, "raman_active": true, "kinetic_energy": "O 99%", "motion": "stretches S–O symmetrically"}, {"frequency_cm-1": 1002, "symmetry": "A1", "relative_intensity": null, "raman_active": true, "kinetic_energy": "O 99%", "motion": "stretches S–O symmetrically"}, {"frequency_cm-1": 1091, "symmetry": "E (⊥ c)", "relative_intensity": 100, "raman_active": true, "kinetic_energy": "O 56%, S 44%", "motion": "stretches S–O antisymmetrically"}, {"frequency_cm-1": 1092, "symmetry": "A1", "relative_intensity": null, "raman_active": true, "kinetic_energy": "O 57%, S 43%", "motion": "stretches S–O antisymmetrically"}, {"frequency_cm-1": 1097, "symmetry": "E (⊥ c)", "relative_intensity": 2, "raman_active": true, "kinetic_energy": "O 55%, S 44%", "motion": "stretches S–O antisymmetrically"}, {"frequency_cm-1": 1103, "symmetry": "A2 (∥ c)", "relative_intensity": 8, "raman_active": false, "kinetic_energy": "O 56%, S 44%", "motion": "stretches S–O antisymmetrically"}, {"frequency_cm-1": 1104, "symmetry": "A1", "relative_intensity": null, "raman_active": true, "kinetic_energy": "O 56%, S 43%", "motion": "stretches S–O antisymmetrically"}, {"frequency_cm-1": 1112, "symmetry": "A2 (∥ c)", "relative_intensity": 42, "raman_active": false, "kinetic_energy": "O 54%, S 45%", "motion": "stretches S–O antisymmetrically"}, {"frequency_cm-1": 1119, "symmetry": "E (⊥ c)", "relative_intensity": 24, "raman_active": true, "kinetic_energy": "O 56%, S 44%", "motion": "stretches S–O antisymmetrically"}, {"frequency_cm-1": 1121, "symmetry": "E (⊥ c)", "relative_intensity": 6, "raman_active": true, "kinetic_energy": "O 56%, S 43%", "motion": "stretches S–O antisymmetrically"}, {"frequency_cm-1": 1125, "symmetry": "A1", "relative_intensity": null, "raman_active": true, "kinetic_energy": "O 55%, S 44%", "motion": "stretches S–O antisymmetrically"}, {"frequency_cm-1": 1143, "symmetry": "A2 (∥ c)", "relative_intensity": 29, "raman_active": false, "kinetic_energy": "O 55%, S 45%", "motion": "stretches S–O antisymmetrically"}, {"frequency_cm-1": 1150, "symmetry": "E (⊥ c)", "relative_intensity": 4, "raman_active": true, "kinetic_energy": "O 55%, S 44%", "motion": "stretches S–O antisymmetrically"}, {"frequency_cm-1": 1207, "symmetry": "E (⊥ c)", "relative_intensity": 0, "raman_active": true, "kinetic_energy": "O 54%, S 45%", "motion": "stretches S–O antisymmetrically"}, {"frequency_cm-1": 1609, "symmetry": "E (⊥ c)", "relative_intensity": 9, "raman_active": true, "kinetic_energy": "H 91%", "motion": "bends H₂O groups"}, {"frequency_cm-1": 1613, "symmetry": "A1", "relative_intensity": null, "raman_active": true, "kinetic_energy": "H 91%", "motion": "bends H₂O groups"}, {"frequency_cm-1": 3714, "symmetry": "A1", "relative_intensity": null, "raman_active": true, "kinetic_energy": "H 96%", "motion": "stretches O–H symmetrically"}, {"frequency_cm-1": 3715, "symmetry": "E (⊥ c)", "relative_intensity": 21, "raman_active": true, "kinetic_energy": "H 96%", "motion": "stretches O–H symmetrically"}, {"frequency_cm-1": 3778, "symmetry": "A2 (∥ c)", "relative_intensity": 7, "raman_active": false, "kinetic_energy": "H 93%", "motion": "stretches O–H antisymmetrically"}, {"frequency_cm-1": 3779, "symmetry": "E (⊥ c)", "relative_intensity": 21, "raman_active": true, "kinetic_energy": "H 93%", "motion": "stretches O–H antisymmetrically"}]}}, "structure": {"cell": {"a": 7.075, "c": 12.956}, "sites": [["Na", "3a", 0.4759, 0, "1/3"], ["La", "3b", 0.435, 0, "5/6"], ["H", "6c", 0.06, 0.9534, 0.5311], ["S", "6c", 0.0119, 0.4551, 0.413], ["O", "3b", 0.0762, 0, "5/6"], ["O", "6c", 0.1171, 0.6191, 0.8459], ["O", "6c", 0.1322, 0.3953, 0.9854], ["O", "6c", 0.1345, 0.64, 0.3412], ["O", "6c", 0.1607, 0.4068, 0.473]], "relaxed_in": "r²SCAN", "starting_structure": "a measured one from the Crystallography Open Database"}, "ground_state": {"method": "r²SCAN", "program": "dft", "energy_above_hull_meV_per_atom": 0, "magnetic_order": "none"}, "notes_on_the_results": {"notes": ["No line or strength counts as a value, since the structure is unstable.", "The Born charges, as means over directions and each element's atoms, are 1.19 for Na, 4.13 for La, 0.49 for H, 3.57 for S and −1.49 for O. A line's dipole needn't follow from the mean Born charges, since their principal values run from 2.66 to 4.06 for S and from −3.04 to −0.69 for O.", "An imaginary frequency means that in r²SCAN the crystal would distort along that vibration. Moving the atoms along the vibration at 148i cm⁻¹ would lower the space group to P3_1.", "The remaining notes are on the crystal's structure and ground state.", "Learned potentials relaxed some other structures of this formula and put them higher, and DFT didn't calculate them, so one may still be lower."]}, "run_times": {"this_property": ["r²SCAN DFPT Γ-point phonons, permittivity and Born charges with their ground state (45 atoms, 36 k-points, further k-points of its own for the field's response): 4.6 min on 16 vCPUs (Intel Xeon)."]}}